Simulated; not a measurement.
{"material": "amorphous SiO₂/largely crystalline HfO₂ with an oxide layer of 75% Ag and 25% Be", "family": "dipole layers between amorphous silica and largely crystalline hafnia", "design": {"dopant": "Be", "codopant": "Ag", "share": 75}, "added_cations_1e14_per_cm2": {"Ag": 5.44, "Be": 1.81}, "method": "Learned potentials made this structure. NEP89 quenched the two films, and PET-MAD relaxed them, and then, with every mass set to 25 u, melted the middle of the stack at 5000 K, held it at 3200 K for 4.5 ps, cooled it to 1400 K in 9 ps and then to 100 K, and relaxed it. r²SCAN at 500 eV (PAW, Γ point, dipole correction) then relaxed it for up to 12 steps, towards 0.12 eV/Å. Atoms tagged 0 stayed where the potentials put them, and those tagged 2 moved as one body. The undoped stacks' and crystalline oxides' values were calculated beforehand in the DFT code, with the same PAW files. A threshold shift is the vacuum step of a blank, which is the same stack with a layer of HfO₂, less this stack's.", "check_against_measurements": "This method missed its check: for six elements, differences between mean shifts were 0.32 V off, where 0.25 was allowed and predicting no change gives 0.44. That supports a large change's direction, and not its size. The other quantities are unchecked. No measured shift was compared for Ag. No measured shift was compared for Be.", "limits": "There is no silicon channel, gate metal or fixed charge, and the layer was put at the interface by hand. The potentials have no explicit long-range electrostatics. PET-MAD's energies favour large dipoles more than r²SCAN's do, so it probably exaggerates differences between layers. The slab's free faces can set its gap. The melt's height is fixed by an assumed volume for each oxide, which the added thickness mostly repeats.", "note": "This is one small glass. Its step scatters from glass to glass by 0.6 to 1.2 V, depending on the layer, so only the mean of many is a prediction. A state's shares are as the DFT code divides it among the atoms, and another division would give other shares.", "zero_of_the_shifts": "The blank only adds HfO₂ to HfO₂, which should shift nothing, yet its vacuum step lies 0.26 ± 0.05 V from that of the stack with no layer, for an unknown cause. So the zero of these shifts is unsure by about that much, and those from the blank were mostly more negative than the measured ones.", "threshold_shift_of_all_cells_V": {"mean": -0.872, "standard_error": 0.078, "cells": 122, "mean_from_the_stack_with_no_layer": -0.612}, "r2SCAN": {"vacuum_step_hafnia_less_silica_eV": 0.494, "slab_gap_eV": 0.911, "highest_filled_state_shares": {"Si": 0.02, "O": 0.53, "Hf": 0.0, "Ag": 0.44, "Be": 0.0}, "lowest_empty_state_shares": {"Si": 0.02, "O": 0.28, "Hf": 0.01, "Ag": 0.69, "Be": 0.0}, "threshold_shift_V": -0.89, "largest_force_left_eV_per_angstrom": 0.338, "dopants": {"Ag": {"effective_coordination_number": 3.04, "oxygen_bond_angstrom": 2.396, "share_of_its_oxygens_on_Si": 0.75, "share_of_its_oxygens_on_Hf": 0.44}, "Be": {"effective_coordination_number": 3.98, "oxygen_bond_angstrom": 1.641, "share_of_its_oxygens_on_Si": 0.0, "share_of_its_oxygens_on_Hf": 1.0}}, "Si_O_Si_bridges": 42, "oxygens_on_one_Si": 13, "O_O_bonds": 0}, "structure_from_the_learned_potentials": {"cell_angstrom": [10.5, 10.5, 29.0], "elements": "Si O O Si Si Si Si O O Si Si O Si O O O O O O Si O O Si O O O O Si O Si O Si O O O O O O Si O O O Si O Si O Si Si O Si O Si Si O O Si O O O O O O O Si O Si O O O O O O O O O O Hf O O O O O O Hf Hf O Hf Hf Hf Hf O Hf O O Hf Hf Hf O O O O O O Hf Hf O O O O O O O Hf O O Hf O O O O O Hf O Hf O O O O O O O Hf O Hf O Hf Hf O O O Hf O Hf Hf Ag O Ag O Ag O Ag Be Ag O Be O Ag", "tags": "1110011111001010100011011001101010001010101110000111001010011011011101011112112112111111121112112111212211211121221112212111221212211211211122111111111111111", "positions_angstrom": [[4.087, 6.652, 16.116], [7.788, 0.885, 10.655], [4.936, 0.036, 14.997], [3.596, 3.694, 6.53], [5.059, 10.08, 8.349], [7.433, 4.363, 12.385], [8.753, 1.28, 14.098], [0.57, 10.077, 12.74], [5.048, 5.354, 15.943], [1.836, 7.281, 11.649], [6.963, 6.134, 8.117], [6.933, 4.547, 8.407], [10.129, 8.814, 12.481], [4.485, 0.013, 5.139], [6.518, 3.847, 13.615], [4.47, 0.942, 7.653], [8.352, 2.446, 15.17], [0.477, 1.61, 7.796], [4.698, 9.013, 7.202], [1.615, 8.083, 6.988], [6.067, 9.698, 11.499], [10.242, 5.742, 9.282], [4.222, 6.594, 6.482], [0.361, 3.96, 11.445], [7.748, 3.41, 11.083], [10.227, 4.294, 7.139], [6.672, 10.283, 8.516], [5.114, 9.058, 14.32], [7.509, 0.465, 17.091], [5.058, 1.201, 6.136], [8.882, 4.684, 13.021], [3.952, 9.093, 5.738], [10.198, 10.468, 9.621], [4.401, 7.62, 5.202], [2.312, 8.982, 5.779], [0.42, 6.954, 6.916], [1.946, 6.966, 13.236], [8.428, 6.353, 7.414], [5.419, 3.982, 8.986], [5.656, 6.439, 7.225], [0.317, 7.817, 11.372], [4.059, 3.789, 8.077], [4.542, 8.952, 11.324], [5.036, 5.09, 10.106], [7.364, 2.265, 9.991], [4.502, 2.638, 5.685], [7.608, 0.792, 7.617], [0.862, 3.185, 7.614], [8.03, 2.126, 8.488], [5.951, 6.317, 10.698], [2.855, 8.429, 11.13], [0.842, 4.883, 10.13], [9.959, 5.845, 7.655], [2.048, 3.235, 6.513], [8.631, 9.248, 11.998], [10.395, 0.1, 8.05], [6.84, 6.958, 9.491], [1.39, 3.783, 9.04], [3.802, 5.15, 5.881], [4.348, 9.732, 9.769], [4.228, 9.284, 12.948], [8.996, 0.065, 7.188], [9.913, 2.221, 13.228], [7.461, 10.34, 11.848], [0.916, 9.347, 7.789], [10.234, 3.834, 12.999], [5.775, 2.556, 9.681], [5.01, 7.402, 11.303], [6.688, 1.162, 6.301], [1.954, 5.884, 10.754], [2.917, 7.122, 7.397], [6.899, 5.771, 11.852], [5.366, 9.61, 17.755], [5.657, 2.85, 16.344], [0.588, 6.668, 18.936], [6.698, 0.271, 23.861], [0.782, 6.476, 14.779], [7.496, 0.903, 13.117], [8.628, 6.048, 22.221], [8.021, 3.782, 17.243], [9.559, 2.571, 18.721], [9.892, 4.007, 21.48], [8.921, 5.074, 19.221], [8.414, 8.31, 15.33], [1.869, 0.724, 17.848], [9.066, 7.637, 20.019], [4.355, 3.343, 17.885], [5.45, 6.211, 19.22], [0.094, 2.421, 20.455], [5.226, 5.848, 22.73], [2.182, 9.319, 17.754], [5.556, 2.224, 20.736], [4.342, 7.146, 17.649], [3.539, 9.439, 22.689], [7.066, 10.034, 19.008], [10.291, 5.944, 20.813], [7.565, 7.626, 21.515], [6.081, 1.458, 18.882], [9.108, 10.441, 14.915], [4.315, 7.881, 15.109], [6.611, 4.849, 23.704], [3.616, 5.071, 18.967], [0.331, 7.549, 21.985], [5.458, 9.89, 22.67], [3.8, 8.846, 18.765], [8.992, 10.223, 19.355], [7.372, 2.714, 21.771], [6.252, 6.037, 21.038], [1.227, 3.86, 19.364], [3.624, 7.549, 20.333], [1.95, 2.511, 21.606], [10.378, 4.911, 17.088], [2.703, 0.583, 21.433], [6.024, 7.918, 22.841], [10.201, 7.393, 16.223], [9.169, 6.831, 17.968], [5.999, 4.148, 19.091], [6.344, 0.303, 21.053], [4.584, 4.135, 21.707], [6.373, 8.276, 19.85], [3.472, 6.579, 23.233], [2.844, 4.076, 20.772], [3.81, 2.558, 19.687], [8.995, 1.722, 16.98], [8.507, 9.305, 22.132], [9.851, 0.839, 21.576], [6.683, 8.701, 14.336], [8.863, 2.435, 23.81], [0.397, 1.227, 16.682], [1.799, 5.674, 21.198], [4.419, 1.325, 22.257], [1.655, 5.221, 17.914], [0.658, 4.545, 14.104], [8.14, 0.964, 22.691], [2.652, 3.735, 16.906], [10.084, 9.393, 20.879], [8.265, 4.09, 22.906], [1.231, 0.84, 19.703], [3.725, 10.396, 19.928], [3.675, 1.386, 17.296], [2.422, 7.706, 21.988], [1.417, 9.638, 21.737], [5.548, 0.829, 16.713], [6.923, 4.522, 15.603], [1.863, 10.19, 10.194], [8.135, 8.465, 17.301], [2.482, 2.906, 14.872], [9.897, 7.833, 13.804], [2.632, 2.84, 12.103], [7.07, 6.126, 18.071], [2.475, 0.469, 13.367], [7.442, 4.624, 18.559], [10.429, 1.377, 11.181], [2.436, 6.315, 16.066], [9.448, 4.084, 18.102], [7.854, 6.241, 15.399], [4.842, 2.114, 13.622]]}, "structure_after_r2SCAN": {"cell_angstrom": [10.5, 10.5, 29.0], "elements": "Si O O Si Si Si Si O O Si Si O Si O O O O O O Si O O Si O O O O Si O Si O Si O O O O O O Si O O O Si O Si O Si Si O Si O Si Si O O Si O O O O O O O Si O Si O O O O O O O O O O Hf O O O O O O Hf Hf O Hf Hf Hf Hf O Hf O O Hf Hf Hf O O O O O O Hf Hf O O O O O O O Hf O O Hf O O O O O Hf O Hf O O O O O O O Hf O Hf O Hf Hf O O O Hf O Hf Hf Ag O Ag O Ag O Ag Be Ag O Be O Ag", "tags": "1110011111001010100011011001101010001010101110000111001010011011011101011112112112111111121112112111212211211121221112212111221212211211211122111111111111111", "positions_angstrom": [[3.81, 6.951, 15.899], [7.77, 0.931, 10.633], [4.566, 0.38, 14.849], [3.596, 3.694, 6.53], [5.059, 10.08, 8.349], [7.445, 4.437, 12.405], [8.79, 1.27, 14.024], [0.626, 10.031, 12.799], [4.812, 5.779, 15.443], [1.788, 7.258, 11.662], [6.963, 6.134, 8.117], [6.933, 4.547, 8.407], [10.11, 8.805, 12.474], [4.485, 0.013, 5.139], [6.48, 4.013, 13.633], [4.47, 0.942, 7.653], [8.56, 2.44, 15.087], [0.477, 1.61, 7.796], [4.698, 9.013, 7.202], [1.615, 8.083, 6.988], [6.125, 9.638, 11.428], [10.24, 5.742, 9.274], [4.222, 6.594, 6.482], [0.32, 3.966, 11.397], [7.724, 3.441, 11.11], [10.227, 4.294, 7.139], [6.672, 10.283, 8.516], [4.911, 9.377, 14.246], [7.399, 0.614, 16.82], [5.058, 1.201, 6.136], [8.911, 4.69, 13.038], [3.952, 9.093, 5.738], [10.172, 10.447, 9.624], [4.401, 7.62, 5.202], [2.312, 8.982, 5.779], [0.42, 6.954, 6.916], [1.749, 6.932, 13.248], [8.428, 6.353, 7.414], [5.405, 4.009, 8.993], [5.656, 6.439, 7.225], [0.305, 7.882, 11.313], [4.059, 3.789, 8.077], [4.55, 8.968, 11.28], [5.059, 5.117, 10.123], [7.346, 2.324, 9.984], [4.502, 2.638, 5.685], [7.608, 0.792, 7.617], [0.862, 3.185, 7.614], [8.03, 2.126, 8.488], [5.963, 6.359, 10.706], [2.849, 8.384, 11.153], [0.842, 4.879, 10.119], [9.959, 5.845, 7.655], [2.048, 3.235, 6.513], [8.68, 9.364, 11.959], [10.395, 0.1, 8.05], [6.815, 6.991, 9.47], [1.39, 3.783, 9.04], [3.802, 5.15, 5.881], [4.339, 9.719, 9.758], [4.19, 9.566, 12.796], [8.996, 0.065, 7.188], [9.954, 2.181, 13.081], [7.444, 10.377, 11.818], [0.916, 9.347, 7.789], [10.253, 3.83, 12.939], [5.759, 2.578, 9.683], [5.01, 7.412, 11.369], [6.688, 1.162, 6.301], [1.929, 5.898, 10.744], [2.917, 7.122, 7.397], [6.991, 5.85, 11.814], [5.231, 9.802, 17.474], [5.457, 3.152, 16.214], [0.391, 6.893, 18.802], [6.493, 0.467, 23.681], [0.491, 6.459, 14.783], [7.488, 0.943, 13.09], [8.423, 6.244, 22.04], [7.891, 3.886, 17.048], [9.462, 2.846, 18.555], [9.687, 4.203, 21.299], [8.67, 5.302, 18.973], [8.276, 8.521, 15.245], [1.869, 0.758, 17.864], [8.836, 7.866, 19.826], [4.141, 3.494, 17.781], [5.253, 6.289, 19.056], [-0.086, 2.626, 20.309], [5.021, 6.044, 22.55], [2.197, 9.396, 17.524], [5.392, 2.407, 20.551], [4.165, 7.27, 17.464], [3.334, 9.635, 22.508], [6.96, 10.094, 18.7], [10.088, 6.151, 20.681], [7.36, 7.822, 21.334], [5.881, 1.583, 18.632], [9.158, 10.398, 14.771], [3.936, 8.32, 15.024], [6.406, 5.045, 23.524], [3.46, 5.248, 18.864], [0.126, 7.744, 21.804], [5.253, 10.086, 22.49], [3.791, 8.971, 18.622], [8.869, 10.498, 19.06], [7.167, 2.91, 21.591], [6.076, 6.225, 20.848], [1.072, 4.061, 19.194], [3.478, 7.714, 20.184], [1.745, 2.707, 21.425], [10.245, 5.194, 16.87], [2.498, 0.778, 21.253], [5.819, 8.114, 22.66], [10.054, 7.683, 16.154], [9.053, 7.022, 17.826], [5.841, 4.214, 19.026], [6.139, 0.499, 20.873], [4.379, 4.33, 21.527], [6.104, 8.424, 19.573], [3.267, 6.775, 23.052], [2.649, 4.271, 20.647], [3.588, 2.702, 19.552], [8.983, 1.802, 16.934], [8.302, 9.501, 21.952], [9.646, 1.035, 21.396], [6.457, 9.025, 14.417], [8.658, 2.631, 23.63], [0.427, 1.35, 16.612], [1.594, 5.87, 21.018], [4.214, 1.521, 22.077], [1.519, 5.444, 17.829], [0.694, 4.435, 14.087], [7.936, 1.159, 22.511], [2.534, 4.041, 16.768], [9.9, 9.638, 20.695], [8.06, 4.286, 22.725], [0.953, 0.964, 19.59], [3.377, 10.614, 19.598], [3.502, 1.614, 17.098], [2.217, 7.902, 21.808], [1.212, 9.834, 21.556], [5.462, 1.096, 16.594], [6.676, 4.98, 15.643], [1.705, 10.053, 10.332], [7.881, 8.598, 17.234], [1.817, 2.628, 15.161], [9.742, 7.803, 13.715], [2.158, 1.586, 12.303], [6.681, 6.037, 17.611], [2.145, -0.287, 14.345], [7.237, 4.676, 18.34], [10.173, 1.39, 11.077], [2.187, 6.566, 15.953], [9.258, 4.301, 17.851], [7.823, 6.492, 15.206], [4.812, 2.485, 13.932]]}, "run_times": ["melt and quench of 2 cells with the learned potential PET-MAD, 64 runs (157 atoms): 2,013 to 5,368 s each on 4 vCPUs (AMD EPYC, Intel Xeon).", "r²SCAN relaxation, 124 runs (157 atoms): 107 to 749 s each on 16 vCPUs (AMD EPYC, Intel Xeon).", "HSE06 single point, 4 runs (157 atoms): 592 to 692 s each on 16 vCPUs (AMD EPYC)."]}